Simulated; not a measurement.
{"formula": "TiSnF6", "space_group": "C2/c", "property": "electric field gradients and quadrupole couplings", "method": {"name": "r²SCAN", "program": "dft", "known_error": "In our tests on 74 crystals, 83 quadrupole couplings of various elements lay typically 10% from the measured ones, and within 25% four times in five, though small ones can be far off."}, "notes": ["The gradients are for atoms at rest. Vzz is the tensor's principal value of largest size. A coupling is the size of eQVzz/h, for the isotope's tabulated quadrupole moment Q (Stone, IAEA, INDC(NDS)-0833, 2021). A site's number counts its element's sites in the structure's order.", "Spin–orbit coupling is left out, which can move the gradients at and beside Sn. In our tests it moved some heavy elements' by next to nothing, and Bi's in Bi₂Se₃ by over half.", "The remaining notes are on the crystal's structure and ground state.", "The gap of a halide in r²SCAN is typically 25 to 35% too narrow, by our tests."], "caution": "The crystal's structure or ground state is in some doubt; see the notes after the results.", "values": {"sites": {"Ti": {"Vzz_1e21_V_per_m2": -5.29, "asymmetry": 0.61, "Vzz_axis": "towards a neighbouring F", "isotope": "49Ti", "quadrupole_coupling_size_MHz": 31.6, "highest_NQR_line_MHz": 6.51}, "Sn": {"Vzz_1e21_V_per_m2": -11.9, "asymmetry": 0.1}, "F1": {"Vzz_1e21_V_per_m2": 9.8, "asymmetry": 0.06}, "F2": {"Vzz_1e21_V_per_m2": 3.68, "asymmetry": 0.63}, "F3": {"Vzz_1e21_V_per_m2": 6.6, "asymmetry": 0.35}}}, "structure": {"cell": {"a": 9.748, "b": 5.015, "c": 9.907, "beta": 103.46}, "sites": [["Ti", "4c", 0.25, 0.25, 0], ["Sn", "4e", 0, 0.2419, 0.25], ["F", "8f", 0.0925, 0.417, 0.8781], ["F", "8f", 0.1435, 0.0523, 0.4975], ["F", "8f", 0.1868, 0.3753, 0.1545]], "relaxed_in": "r²SCAN", "starting_structure": "a guess, made by putting other elements into another crystal's structure, and relaxing or resizing it with learned potentials"}, "ground_state": {"method": "r²SCAN", "program": "dft", "energy_above_hull_meV_per_atom": 7, "magnetic_order": "none"}, "notes_on_the_results": {"notes": ["The remaining notes are on the crystal's structure and ground state.", "The crystal lies 7 meV per atom above another structure of this formula, one from our own calculations in space group P-1."]}, "run_times": {"this_property": ["r²SCAN single point with electric field gradients (16 atoms, 180 k-points): 8 s on 16 vCPUs (AMD EPYC)."]}}